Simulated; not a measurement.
{"formula": "Ag2ZnAlF7", "space_group": "Imma", "property": "Bader charges", "method": {"name": "r²SCAN, with Bader's analysis of the density", "program": "our DFT code", "known_error": "In our tests on over 100 crystals, our DFT code's and VASP's mean charges of an element differed by 0.01 e in the median, and by about 0.3 e at most, in perchlorates, where our DFT code's match a calculation with all the electrons."}, "notes": ["Sites are numbered by element in the order of the structure's list, and are given only where an element's atoms differ by 0.05 e or more.", "A Bader charge is not an oxidation state: in a salt it's usually smaller, and in an alloy it also counts how the atoms share the space.", "Our own script averages the atoms' charges, and gives any maximum of the density on a bond between two like atoms of a non-metal or metalloid to those atoms.", "The remaining notes are on the crystal's structure and ground state.", "r²SCAN puts Cu's and Ag's filled d levels too high, so such a compound's gap is typically 1 to 2 eV too narrow, and can close."], "values": {"mean_charges_e": {"Ag": 0.81, "Zn": 1.54, "Al": 2.64, "F": -0.83}, "charges_of_unlike_sites_e": {"F1": -0.78, "F2": -0.83, "F3": -0.84}, "mean_basin_volumes_Å3": {"Ag": 19.2, "Zn": 8.3, "Al": 3.0, "F": 12.7}}, "structure": {"cell": {"a": 7.204, "b": 10.119, "c": 7.611}, "sites": [["Ag", "4a", 0, 0, 0], ["Ag", "4c", 0.25, 0.25, 0.25], ["Zn", "4d", 0.25, 0.25, 0.75], ["Al", "4b", 0, 0, 0.5], ["F", "4e", 0, 0.25, 0.8639], ["F", "8h", 0, 0.0868, 0.2893], ["F", "16j", 0.1801, 0.1105, 0.5718]], "relaxed_in": "r²SCAN", "starting_structure": "a calculated one from the Materials Cloud three-dimensional crystals database, as copied in the data set Massive Atomic Diversity"}, "ground_state": {"method": "r²SCAN", "program": "our DFT code", "energy_above_hull_meV_per_atom": 1, "magnetic_order": "none"}, "run_times": {"this_property": ["Our DFT code, r²SCAN single point with Bader charges (22 atoms, 5×5×5 k-mesh): 25 s on 4 vCPUs (AMD EPYC)."]}}